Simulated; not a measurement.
{"formula": "CoF2", "space_group": "P4_2/mnm", "property": "the elastic constants, and the bulk, shear and Young's moduli", "method": {"name": "small strains, starting from the crystal as relaxed in rVV10", "program": "VASP 6.6.1", "run_in": "rVV10", "as_run": ["VASP strained the relaxed crystal, in rVV10."], "in_general": "The cell is strained slightly along each independent direction, its atoms are relaxed, and the elastic constants are read from the stresses, in the ground state's own method and magnetic order. The moduli are Hill's means for a dense polycrystal at 0 K. They say how a perfect crystal gives at first, and nothing of when it yields or breaks. Our DFT code, VASP or ABINIT gives the forces and stresses, and our own scripts fit the constants to them. Outside our DFT code they also relax the atoms, and they correct VASP's stress for its cutoff."}, "notes": ["VASP strained the relaxed crystal, in rVV10."], "caution": "Some of these results are doubtful; see the notes after them.", "values": {"bulk_modulus_in_GPa": 111, "shear_modulus_in_GPa": 33, "Young's_modulus_in_GPa": 89}, "structure": {"cell": {"a": 4.705, "c": 3.232}, "sites": [["Co", "2a", 0, 0, 0], ["F", "4f", 0.3031, 0.3031, 0]], "relaxed_in": "rVV10", "starting_structure": "a measured one from the Crystallography Open Database"}, "notes_on_the_results": {"notes": ["Elastic constants in GPa (atoms relaxed under strains of about 1%, x along a and y in the plane of a and b): C₁₁ = 124, C₁₂ = 104, C₁₃ = 90.9, C₃₃ = 191, C₄₄ = 33.0, C₆₆ = 83.8.", "A polycrystal, by Hill's mean: bulk modulus 111 GPa, shear modulus 32.7 GPa, Young's modulus 89.3 GPa, Poisson's ratio 0.37. The crystal is so anisotropic that the mean is only a rough guide, since Reuss's and Voigt's bounds put the shear modulus between 25.2 and 40.2 GPa."]}, "run_times": {"this_calculation": ["The learned potential PET-OMat, finite-difference Hessian to precondition DFT's relaxation, 5 runs (6 atoms): 7 to 8 s each on 4 vCPUs (AMD EPYC), summing to 38 s.", "VASP, rVV10 relaxation in a fixed cell for the elastic constants, 5 runs (6 atoms, 700 k-points, spin-polarised): from 3.1 min (2 steps) to 17 min (3 steps) on 16 vCPUs, summing to 37 min.", "Together these used 9.8 vCPU-hours."]}}